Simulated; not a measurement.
{"material": "amorphous Sr₀.₈Si₀.₂O₁.₂ on Si", "family": "amorphous insulators on silicon, germanium and other cubic channels", "design": {"channel": "Si", "host": "Sr", "guest": "Si", "share": 0.2, "nitrogen": 0}, "what": "one periodic stack of amorphous Sr₀.₈Si₀.₂O₁.₂ and Si(001), with two interfaces", "formula": "Sr40O76Si98", "method": "A stack is periodic, with two abrupt interfaces on Si(001), and has no native oxide, interlayer, hydrogen or fixed charge. The insulator has just enough extra anions to take the electrons of the faces' cut bonds. The insulator was melted and quenched between the faces by the learned potential PET-MAD, with every mass set to 25 u, under restraints that keep the channel whole, its back bonds free of anions, the anions apart and the film unpolarised. Then r²SCAN relaxed it for up to about eight steps at one k-point, with the channel's inner planes held, and lined up the two sides by the potentials at their atoms. The insulator's edges are medians over 6 cells of the glass alone, which PET-MAD quenched and r²SCAN relaxed. They are from PBE0 with 1/ε∞ of exact exchange, in one snapshot of PET-MAD's zero-point and 300 K vibrations. The channel's edges are HSE06's at r²SCAN's lattice, with the valence edge raised as spin–orbit coupling raises r²SCAN's. The code is our DFT code, but for the channel's lattice and spin–orbit shift and the glass's ε∞, which are VASP's.", "check_against_measurements": {"summary": "This method failed its check, against internal photoemission from one group on 12 channels and photoemission from seven groups on silicon. Between channels, a change in the insulator's conduction edge over the channel's valence edge was 0.68 eV off (root mean square), where 0.5 was allowed and predicting no change gives 0.70. A change of insulator was 0.69 eV off for electrons, against 0.64, and 0.87 for holes, against 0.92. Without silica, both were about twice as far off as predicting no change. Against internal photoemission, the conduction edges of insulators other than silica lay 0.5 eV too low on silicon, on average, and 0.5 eV too high on germanium. Barriers for holes were 0.7 eV too high on average, and Al₂O₃'s and HfO₂'s on silicon 0.9 to 2.3 eV too high. Nine of the alloy channels weren't compared, SiGe among them. The channel's gap, which the barrier for electrons subtracts, is unchecked, as are the density, the permittivity and the bonds.", "properties": {}}, "caveats": ["The potential feels no long-range field, and it sets where the ions near the interface end up, and so the interface's dipole. Melting eight pairs again in r²SCAN moved their mean barriers by up to 0.7 eV, and the standard errors leave that out.", "A stack has a gap if r²SCAN gives it over 0.3 eV at its one k-point. The others are averaged in, and the mean is unsound if they are the majority.", "By our own rule, a cell is partly crystallised if its cations' strongest Bragg peak is over half a perfect crystal's. Glassy ones have 0.15 to 0.4 of it, and some lie between.", "The hybrid's gaps of these glasses can miss those of real films by about 2 eV either way. Silica's is 9.9 eV against a measured 8.9 (Afanas'ev and Stesmans, 2000)."], "this_stack": {"electron_barrier_ev": 1.57, "hole_barrier_ev": 2.402, "r2scan_gap_at_one_k_point_ev": 1.227}, "mean_of_all_stacks": {"electron_barrier_ev": 1.346, "hole_barrier_ev": 2.625, "percent_with_a_gap": 90.0}, "partly_crystallised": false, "strongest_bragg_peak_of_the_cations": 0.235, "mean_atom_of_the_channel_faces": {"bonds_to_insulator_anions": 2.0, "bonds_to_insulator_cations": 0.0, "bonds_along_the_face": 0.0, "share_with_under_four_bonds": 0.0}, "largest_force_left_ev_angstrom": 0.086, "quench_ps": 14.1, "structure_from_learned_potential": {"lattice_angstrom": [[10.88, 0.0, 0.0], [0.0, 10.88, 0.0], [0.0, 0.0, 33.291]], "sites_fractional": [["Si", 0.9849, 0.9965, 0.4047], ["Si", 0.2818, 0.2594, 0.4145], ["Si", 0.9893, 0.469, 0.4115], ["Si", 0.2572, 0.7729, 0.4062], ["Si", 0.4913, 0.959, 0.4132], ["Si", 0.7743, 0.2677, 0.4075], ["Si", 0.4807, 0.4853, 0.4094], ["Si", 0.7837, 0.7721, 0.407], ["Si", 0.1323, 0.3631, 0.3711], ["Si", 0.3908, 0.1201, 0.373], ["Si", 0.1274, 0.8852, 0.3651], ["Si", 0.3695, 0.6238, 0.3684], ["Si", 0.6282, 0.3792, 0.3696], ["Si", 0.8745, 0.1312, 0.3645], ["Si", 0.6268, 0.8646, 0.3678], ["Si", 0.8867, 0.6193, 0.3702], ["Si", 0.0047, 0.2522, 0.3262], ["Si", 0.2582, 0.0087, 0.3275], ["Si", 0.0028, 0.7501, 0.3271], ["Si", 0.2461, 0.4968, 0.3279], ["Si", 0.5037, 0.2501, 0.3288], ["Si", 0.7463, 0.9994, 0.3268], ["Si", 0.4982, 0.7457, 0.3269], ["Si", 0.7523, 0.5042, 0.328], ["Si", 0.125, 0.125, 0.2859], ["Si", 0.375, 0.375, 0.2859], ["Si", 0.125, 0.625, 0.2859], ["Si", 0.375, 0.875, 0.2859], ["Si", 0.625, 0.125, 0.2859], ["Si", 0.875, 0.375, 0.2859], ["Si", 0.625, 0.625, 0.2859], ["Si", 0.875, 0.875, 0.2859], ["Si", 0.0, 0.0, 0.2451], ["Si", 0.25, 0.25, 0.2451], ["Si", 0.0, 0.5, 0.2451], ["Si", 0.25, 0.75, 0.2451], ["Si", 0.5, 0.0, 0.2451], ["Si", 0.75, 0.25, 0.2451], ["Si", 0.5, 0.5, 0.2451], ["Si", 0.75, 0.75, 0.2451], ["Si", 0.125, 0.375, 0.2042], ["Si", 0.375, 0.125, 0.2042], ["Si", 0.125, 0.875, 0.2042], ["Si", 0.375, 0.625, 0.2042], ["Si", 0.625, 0.375, 0.2042], ["Si", 0.875, 0.125, 0.2042], ["Si", 0.625, 0.875, 0.2042], ["Si", 0.875, 0.625, 0.2042], ["Si", 0.0, 0.25, 0.1634], ["Si", 0.25, 0.0, 0.1634], ["Si", 0.0, 0.75, 0.1634], ["Si", 0.25, 0.5, 0.1634], ["Si", 0.5, 0.25, 0.1634], ["Si", 0.75, 0.0, 0.1634], ["Si", 0.5, 0.75, 0.1634], ["Si", 0.75, 0.5, 0.1634], ["Si", 0.125, 0.125, 0.1225], ["Si", 0.375, 0.375, 0.1225], ["Si", 0.125, 0.625, 0.1225], ["Si", 0.375, 0.875, 0.1225], ["Si", 0.625, 0.125, 0.1225], ["Si", 0.875, 0.375, 0.1225], ["Si", 0.625, 0.625, 0.1225], ["Si", 0.875, 0.875, 0.1225], ["Si", 0.9938, 0.0028, 0.0804], ["Si", 0.253, 0.2491, 0.082], ["Si", 0.0002, 0.4971, 0.0823], ["Si", 0.2511, 0.7505, 0.0804], ["Si", 0.5039, 0.9926, 0.0807], ["Si", 0.7534, 0.2508, 0.0807], ["Si", 0.4981, 0.4994, 0.0808], ["Si", 0.7449, 0.7573, 0.0809], ["Si", 0.1289, 0.3746, 0.0412], ["Si", 0.3753, 0.1168, 0.0426], ["Si", 0.1168, 0.8733, 0.0409], ["Si", 0.3769, 0.625, 0.0378], ["Si", 0.626, 0.3741, 0.0406], ["Si", 0.8749, 0.1309, 0.0361], ["Si", 0.6245, 0.8753, 0.0339], ["Si", 0.8716, 0.6263, 0.0445], ["Si", 0.0323, 0.236, 0.9974], ["Si", 0.2306, 0.0116, 0.0022], ["Si", 0.0058, 0.727, 0.0017], ["Si", 0.2286, 0.5173, 0.9993], ["Si", 0.5128, 0.2268, 0.0027], ["Si", 0.7294, 0.0297, 0.9929], ["Si", 0.5166, 0.7226, 0.9924], ["Si", 0.7385, 0.5221, 0.0025], ["O", 0.1793, 0.3656, 0.8598], ["Sr", 0.7347, 0.2058, 0.5749], ["O", 0.833, 0.8579, 0.6287], ["O", 0.9358, 0.1724, 0.6145], ["Sr", 0.3455, 0.2321, 0.5294], ["Sr", 0.6866, 0.4131, 0.734], ["Sr", 0.6514, 0.8909, 0.5917], ["O", 0.8847, 0.544, 0.8659], ["Sr", 0.3396, 0.0353, 0.619], ["O", 0.5567, 0.808, 0.8122], ["O", 0.243, 0.2071, 0.4584], ["Sr", 0.2114, 0.9749, 0.4735], ["O", 0.4712, 0.2189, 0.8814], ["Sr", 0.4528, 0.7425, 0.6908], ["O", 0.7647, 0.7525, 0.4546], ["O", 0.1288, 0.5304, 0.8031], ["Sr", 0.8843, 0.3511, 0.6589], ["Si", 0.8453, 0.509, 0.552], ["Sr", 0.5898, 0.7189, 0.4939], ["Sr", 0.3491, 0.5131, 0.7583], ["O", 0.1906, 0.7408, 0.4484], ["O", 0.6308, 0.6204, 0.9838], ["O", 0.4443, 0.292, 0.9663], ["O", 0.1484, 0.9312, 0.8137], ["O", 0.4383, 0.1974, 0.664], ["O", 0.7893, 0.5056, 0.5976], ["O", 0.6178, 0.8797, 0.7183], ["O", 0.075, 0.3706, 0.619], ["Sr", 0.3457, 0.8331, 0.7871], ["Sr", 0.7811, 0.9941, 0.6844], ["O", 0.9789, 0.5792, 0.5531], ["O", 0.0486, 0.3168, 0.7142], ["O", 0.2995, 0.7335, 0.5573], ["O", 0.9594, 0.7527, 0.9566], ["O", 0.6492, 0.3196, 0.6389], ["O", 0.3751, 0.38, 0.4239], ["O", 0.365, 0.8736, 0.4205], ["Sr", 0.4677, 0.6983, 0.872], ["O", 0.1026, 0.8531, 0.5262], ["O", 0.8579, 0.2894, 0.7645], ["O", 0.8472, 0.542, 0.6983], ["O", 0.1691, 0.1518, 0.6421], ["Sr", 0.8845, 0.6578, 0.6384], ["O", 0.4642, 0.7539, 0.9481], ["Sr", 0.7672, 0.0094, 0.4728], ["O", 0.0142, 0.2813, 0.9516], ["Sr", 0.7088, 0.7152, 0.7599], ["Si", 0.4154, 0.7161, 0.5906], ["Si", 0.1839, 0.9359, 0.8615], ["O", 0.316, 0.017, 0.7474], ["Sr", 0.2721, 0.5416, 0.4713], ["O", 0.5157, 0.5463, 0.4528], ["O", 0.6239, 0.0803, 0.6296], ["O", 0.5487, 0.3128, 0.5429], ["Sr", 0.2584, 0.21, 0.7068], ["O", 0.4072, 0.2922, 0.7705], ["O", 0.2364, 0.4204, 0.5255], ["O", 0.5518, 0.9644, 0.4569], ["Sr", 0.0, 0.0551, 0.9221], ["Sr", 0.0486, 0.3125, 0.5049], ["O", 0.1168, 0.6233, 0.992], ["O", 0.1687, 0.8855, 0.6026], ["O", 0.3126, 0.8579, 0.8676], ["O", 0.0736, 0.8714, 0.8866], ["Sr", 0.9706, 0.6979, 0.4901], ["O", 0.658, 0.185, 0.7025], ["Sr", 0.9674, 0.971, 0.5823], ["Sr", 0.2116, 0.7479, 0.9324], ["Sr", 0.7622, 0.7732, 0.9187], ["Si", 0.2061, 0.5068, 0.8449], ["Sr", 0.1809, 0.5265, 0.5834], ["O", 0.1579, 0.6048, 0.8784], ["O", 0.2749, 0.9513, 0.9609], ["O", 0.9525, 0.7703, 0.7614], ["O", 0.2118, 0.0738, 0.8792], ["O", 0.5371, 0.5831, 0.7323], ["O", 0.7047, 0.5148, 0.8085], ["Sr", 0.9072, 0.0138, 0.8046], ["Sr", 0.1119, 0.9054, 0.7354], ["O", 0.7209, 0.3617, 0.8694], ["O", 0.7196, 0.211, 0.4481], ["O", 0.8773, 0.3712, 0.4234], ["O", 0.8512, 0.3677, 0.5339], ["O", 0.6154, 0.129, 0.9811], ["Sr", 0.4278, 0.0103, 0.9119], ["Sr", 0.6003, 0.4129, 0.9312], ["O", 0.5396, 0.696, 0.5641], ["O", 0.2517, 0.4807, 0.9533], ["O", 0.3552, 0.5289, 0.8352], ["O", 0.3832, 0.5937, 0.6162], ["Si", 0.2178, 0.8653, 0.5575], ["O", 0.9507, 0.0838, 0.7276], ["Sr", 0.9975, 0.7164, 0.8331], ["O", 0.3087, 0.9778, 0.5426], ["Si", 0.5867, 0.1976, 0.659], ["O", 0.2539, 0.7112, 0.7333], ["O", 0.8803, 0.8881, 0.4095], ["O", 0.7728, 0.0031, 0.5428], ["Si", 0.0807, 0.2226, 0.6098], ["O", 0.1341, 0.1231, 0.9881], ["O", 0.6064, 0.9084, 0.8826], ["Sr", 0.2613, 0.1706, 0.8117], ["Sr", 0.0028, 0.4958, 0.929], ["Sr", 0.7004, 0.1363, 0.8836], ["O", 0.6489, 0.5855, 0.8853], ["Sr", 0.5385, 0.068, 0.7508], ["Si", 0.7425, 0.5074, 0.8557], ["O", 0.7994, 0.4695, 0.9621], ["O", 0.0698, 0.1955, 0.7838], ["O", 0.7917, 0.8295, 0.839], ["O", 0.786, 0.9908, 0.9498], ["Si", 0.9794, 0.2237, 0.7454], ["Sr", 0.5149, 0.3603, 0.8289], ["Sr", 0.6657, 0.3914, 0.4885], ["Sr", 0.9542, 0.3263, 0.8327], ["Si", 0.6556, 0.8942, 0.836], ["O", 0.7553, 0.5829, 0.5205], ["Sr", 0.2712, 0.2777, 0.9201], ["Sr", 0.0315, 0.5722, 0.7386], ["O", 0.126, 0.1905, 0.5636], ["Sr", 0.5646, 0.4707, 0.5946], ["O", 0.6697, 0.0299, 0.8152], ["O", 0.906, 0.1323, 0.8642], ["O", 0.4397, 0.8328, 0.6199], ["O", 0.0479, 0.5071, 0.4546], ["O", 0.0097, 0.041, 0.4501]]}, "structure_after_r2scan": {"lattice_angstrom": [[10.88, 0.0, 0.0], [0.0, 10.88, 0.0], [0.0, 0.0, 33.291]], "sites_fractional": [["Si", 0.9815, 0.9995, 0.4051], ["Si", 0.2803, 0.2594, 0.4133], ["Si", 0.9876, 0.4682, 0.4106], ["Si", 0.257, 0.7736, 0.4056], ["Si", 0.4914, 0.9587, 0.4128], ["Si", 0.7713, 0.2678, 0.4064], ["Si", 0.4779, 0.486, 0.4084], ["Si", 0.7844, 0.7717, 0.4068], ["Si", 0.1308, 0.3622, 0.3706], ["Si", 0.3909, 0.1198, 0.373], ["Si", 0.1263, 0.8876, 0.3655], ["Si", 0.3679, 0.6239, 0.3677], ["Si", 0.6266, 0.3805, 0.369], ["Si", 0.8718, 0.1302, 0.3639], ["Si", 0.6272, 0.8642, 0.3677], ["Si", 0.8874, 0.6204, 0.3698], ["Si", 0.0035, 0.2512, 0.3259], ["Si", 0.2582, 0.0088, 0.3273], ["Si", 0.0032, 0.7514, 0.3271], ["Si", 0.2451, 0.4958, 0.3274], ["Si", 0.5029, 0.25, 0.3284], ["Si", 0.7456, 0.998, 0.3264], ["Si", 0.4983, 0.7458, 0.3266], ["Si", 0.7526, 0.5046, 0.3277], ["Si", 0.125, 0.125, 0.2859], ["Si", 0.375, 0.375, 0.2859], ["Si", 0.125, 0.625, 0.2859], ["Si", 0.375, 0.875, 0.2859], ["Si", 0.625, 0.125, 0.2859], ["Si", 0.875, 0.375, 0.2859], ["Si", 0.625, 0.625, 0.2859], ["Si", 0.875, 0.875, 0.2859], ["Si", 0.0, 0.0, 0.2451], ["Si", 0.25, 0.25, 0.2451], ["Si", 0.0, 0.5, 0.2451], ["Si", 0.25, 0.75, 0.2451], ["Si", 0.5, 0.0, 0.2451], ["Si", 0.75, 0.25, 0.2451], ["Si", 0.5, 0.5, 0.2451], ["Si", 0.75, 0.75, 0.2451], ["Si", 0.125, 0.375, 0.2042], ["Si", 0.375, 0.125, 0.2042], ["Si", 0.125, 0.875, 0.2042], ["Si", 0.375, 0.625, 0.2042], ["Si", 0.625, 0.375, 0.2042], ["Si", 0.875, 0.125, 0.2042], ["Si", 0.625, 0.875, 0.2042], ["Si", 0.875, 0.625, 0.2042], ["Si", 0.0, 0.25, 0.1634], ["Si", 0.25, 0.0, 0.1634], ["Si", 0.0, 0.75, 0.1634], ["Si", 0.25, 0.5, 0.1634], ["Si", 0.5, 0.25, 0.1634], ["Si", 0.75, 0.0, 0.1634], ["Si", 0.5, 0.75, 0.1634], ["Si", 0.75, 0.5, 0.1634], ["Si", 0.125, 0.125, 0.1225], ["Si", 0.375, 0.375, 0.1225], ["Si", 0.125, 0.625, 0.1225], ["Si", 0.375, 0.875, 0.1225], ["Si", 0.625, 0.125, 0.1225], ["Si", 0.875, 0.375, 0.1225], ["Si", 0.625, 0.625, 0.1225], ["Si", 0.875, 0.875, 0.1225], ["Si", 0.9947, 0.0027, 0.0805], ["Si", 0.2545, 0.2485, 0.082], ["Si", 0.0023, 0.4957, 0.0829], ["Si", 0.2468, 0.7541, 0.0815], ["Si", 0.5018, 0.9959, 0.0806], ["Si", 0.7488, 0.2529, 0.0805], ["Si", 0.4965, 0.4998, 0.0816], ["Si", 0.7458, 0.7551, 0.081], ["Si", 0.135, 0.3786, 0.042], ["Si", 0.3737, 0.119, 0.0406], ["Si", 0.1144, 0.8715, 0.0396], ["Si", 0.3747, 0.6308, 0.0416], ["Si", 0.6152, 0.3718, 0.0396], ["Si", 0.8767, 0.1348, 0.038], ["Si", 0.6242, 0.877, 0.0356], ["Si", 0.8698, 0.6181, 0.0451], ["Si", 0.0321, 0.2436, 0.9999], ["Si", 0.2252, 0.0159, 0.0013], ["Si", 0.0051, 0.7152, 0.0025], ["Si", 0.2392, 0.5214, 0.0005], ["Si", 0.5129, 0.2204, 0.9975], ["Si", 0.7351, 0.0267, 0.9971], ["Si", 0.509, 0.7287, 0.996], ["Si", 0.7286, 0.5191, 0.0034], ["O", 0.1384, 0.3881, 0.8631], ["Sr", 0.7255, 0.2156, 0.5734], ["O", 0.8096, 0.8599, 0.6308], ["O", 0.9286, 0.1854, 0.6066], ["Sr", 0.3472, 0.2378, 0.5269], ["Sr", 0.634, 0.4253, 0.7194], ["Sr", 0.6318, 0.9024, 0.5914], ["O", 0.8504, 0.5603, 0.8688], ["Sr", 0.3046, 0.0432, 0.6155], ["O", 0.5234, 0.8366, 0.8166], ["O", 0.241, 0.2073, 0.4573], ["Sr", 0.2044, 0.9733, 0.4718], ["O", 0.4085, 0.2301, 0.8669], ["Sr", 0.4239, 0.7612, 0.6903], ["O", 0.7607, 0.7433, 0.4538], ["O", 0.0949, 0.5485, 0.8048], ["Sr", 0.8705, 0.3442, 0.6584], ["Si", 0.8416, 0.5037, 0.551], ["Sr", 0.5829, 0.7237, 0.4925], ["Sr", 0.3038, 0.5423, 0.7579], ["O", 0.1883, 0.741, 0.4474], ["O", 0.6241, 0.6266, 0.9898], ["O", 0.4585, 0.2593, 0.9541], ["O", 0.0979, 0.9319, 0.8139], ["O", 0.4147, 0.1891, 0.6619], ["O", 0.7849, 0.4858, 0.5961], ["O", 0.5757, 0.8966, 0.7224], ["O", 0.0719, 0.3735, 0.6238], ["Sr", 0.316, 0.8636, 0.7886], ["Sr", 0.7466, 0.9931, 0.6885], ["O", 0.9708, 0.5805, 0.5546], ["O", 0.0275, 0.325, 0.7172], ["O", 0.2826, 0.733, 0.5559], ["O", 0.9504, 0.7363, 0.9578], ["O", 0.6154, 0.3337, 0.6423], ["O", 0.3737, 0.3798, 0.4232], ["O", 0.3663, 0.8717, 0.4207], ["Sr", 0.4378, 0.7228, 0.8746], ["O", 0.0848, 0.8539, 0.5237], ["O", 0.831, 0.3357, 0.7622], ["O", 0.8126, 0.5368, 0.6902], ["O", 0.1363, 0.1435, 0.6464], ["Sr", 0.8717, 0.656, 0.6346], ["O", 0.4501, 0.7433, 0.9517], ["Sr", 0.7661, 0.0138, 0.4733], ["O", 0.0126, 0.2985, 0.955], ["Sr", 0.6646, 0.7325, 0.7656], ["Si", 0.4001, 0.7228, 0.5891], ["Si", 0.1393, 0.9495, 0.8608], ["O", 0.2821, 0.0503, 0.7549], ["Sr", 0.269, 0.5438, 0.4697], ["O", 0.5123, 0.5479, 0.4518], ["O", 0.6183, 0.0927, 0.629], ["O", 0.5469, 0.3223, 0.5405], ["Sr", 0.2379, 0.2235, 0.7069], ["O", 0.3722, 0.3243, 0.7647], ["O", 0.2306, 0.4208, 0.5231], ["O", 0.5526, 0.9641, 0.4567], ["Sr", 0.9713, 0.0865, 0.9221], ["Sr", 0.0497, 0.3052, 0.5019], ["O", 0.1204, 0.6164, 0.9895], ["O", 0.1478, 0.8832, 0.6002], ["O", 0.2708, 0.8753, 0.8673], ["O", 0.0307, 0.8902, 0.8883], ["Sr", 0.9639, 0.6934, 0.4895], ["O", 0.6289, 0.1884, 0.7029], ["Sr", 0.9475, 0.9713, 0.5851], ["Sr", 0.1783, 0.7709, 0.9323], ["Sr", 0.7571, 0.7966, 0.9176], ["Si", 0.1725, 0.5265, 0.8468], ["Sr", 0.1752, 0.5206, 0.5828], ["O", 0.1267, 0.6238, 0.8809], ["O", 0.2691, 0.9617, 0.959], ["O", 0.9079, 0.7652, 0.7601], ["O", 0.1652, 0.09, 0.8761], ["O", 0.5026, 0.5994, 0.7326], ["O", 0.6687, 0.5485, 0.8134], ["Sr", 0.8721, 0.0418, 0.8102], ["Sr", 0.0703, 0.9044, 0.7378], ["O", 0.6627, 0.3952, 0.8744], ["O", 0.7162, 0.2119, 0.4473], ["O", 0.8745, 0.3713, 0.4222], ["O", 0.8535, 0.3679, 0.5294], ["O", 0.6252, 0.1256, 0.9846], ["Sr", 0.3891, 0.038, 0.9045], ["Sr", 0.5398, 0.471, 0.938], ["O", 0.5257, 0.7069, 0.5627], ["O", 0.2951, 0.4806, 0.9577], ["O", 0.3213, 0.5465, 0.8369], ["O", 0.3734, 0.5993, 0.6149], ["Si", 0.1988, 0.8633, 0.5553], ["O", 0.904, 0.1058, 0.7323], ["Sr", 0.9629, 0.7317, 0.8318], ["O", 0.291, 0.9745, 0.5405], ["Si", 0.5629, 0.2013, 0.6586], ["O", 0.2374, 0.7492, 0.7336], ["O", 0.8811, 0.8878, 0.4131], ["O", 0.7605, 0.0097, 0.5436], ["Si", 0.075, 0.228, 0.6111], ["O", 0.1274, 0.1275, 0.9882], ["O", 0.5799, 0.9369, 0.8866], ["Sr", 0.2313, 0.2032, 0.8123], ["Sr", 0.9695, 0.5082, 0.9298], ["Sr", 0.6523, 0.1763, 0.889], ["O", 0.6238, 0.6253, 0.8903], ["Sr", 0.5075, 0.0889, 0.7536], ["Si", 0.7037, 0.5355, 0.8606], ["O", 0.771, 0.4677, 0.9605], ["O", 0.0214, 0.215, 0.79], ["O", 0.7606, 0.8553, 0.8406], ["O", 0.7936, 0.9855, 0.9548], ["Si", 0.9449, 0.2436, 0.7485], ["Sr", 0.4867, 0.3885, 0.8235], ["Sr", 0.6652, 0.3973, 0.4855], ["Sr", 0.9156, 0.3522, 0.8357], ["Si", 0.6252, 0.9224, 0.8397], ["O", 0.7468, 0.5821, 0.5222], ["Sr", 0.2483, 0.2951, 0.9183], ["Sr", 0.9502, 0.5437, 0.7448], ["O", 0.1495, 0.2024, 0.5688], ["Sr", 0.5582, 0.4815, 0.5912], ["O", 0.6378, 0.057, 0.8183], ["O", 0.8574, 0.1673, 0.8688], ["O", 0.4187, 0.8423, 0.6177], ["O", 0.0456, 0.5044, 0.454], ["O", 0.0067, 0.0534, 0.4496]]}, "definitions": "The barrier for holes is the channel's valence edge less the insulator's, and that for electrons is the insulator's conduction edge less the channel's. By our own rule, the glass's valence edge passes over one filled level for every 20 anions, which in oxides usually puts it 0.2 to 0.7 eV under the highest, and with nitrogen can put it further. Its conduction edge passes over up to as many empty levels that are spread over fewer than ten atoms.", "run_times": ["r²SCAN and HSE06 on the channel's crystal in our DFT code (8 atoms): 26 s on 16 vCPUs (Intel Xeon).", "melt, quench and vibrations of the glass with PET-MAD, 6 runs (99 atoms): 1,245 to 2,985 s each on 4 vCPUs (AMD EPYC).", "r²SCAN relaxation of the glass in our DFT code, 6 runs (99 atoms): 154 to 745 s each on 16 vCPUs (AMD EPYC, Intel Xeon).", "levels of the glass in our DFT code, once with HSE06 and twice with dielectric-dependent PBE0, 6 runs (99 atoms): 181 to 401 s each on 16 vCPUs (AMD EPYC, Intel Xeon).", "melt and quench of the insulator on the channel with PET-MAD, 10 runs (214 atoms): 518 to 1,277 s each on 16 vCPUs (AMD EPYC, Intel Xeon).", "r²SCAN relaxation of the stack in our DFT code, 10 runs (214 atoms): 143 to 345 s each on 16 vCPUs (AMD EPYC, Intel Xeon)."]}